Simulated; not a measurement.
{"formula": "Ba8Pd3Ag", "space_group": "R-3m", "property": "magnetic ground state among collinear orders", "method": {"name": "r²SCAN+rVV10", "program": "dft", "known_error": "On metals with no moment on V to Ni or in an f shell in our tests, it told rightly whether a magnet has a net moment or is an antiferromagnet in 4 of 7, gave moments to 7 of 18 that have no magnetic order, and made weak magnets' moments several times too large. Its competing phases and elements may have used any of our builds. Put on one zero, their energies agreed within 0.13 meV per atom in nine of ten, but about one magnetic run in fifty ended in another state."}, "notes": ["The polarisation is averaged over about 0.1 eV."], "caution": "Some of these results are doubtful; see the notes after them.", "values": {"magnetic_order": "ferromagnetic", "kind_of_order_is_decided_in_this_method": false, "net_moment_μB_per_formula_unit": 0.77, "magnetisation_T": 0.016, "list_of_orders": [{"order": "parallel spins", "energy_meV_per_magnetic_atom": 0}, {"order": "no moments", "energy_meV_per_magnetic_atom": 16.2}]}, "structure": {"cell": {"a": 9.299, "c": 21.782}, "sites": [["Ba", "6c", 0, 0, 0.246], ["Ba", "18h", 0.1598, 0.8402, 0.0873], ["Pd", "9d", 0.5, 0, 0.5], ["Ag", "3b", 0, 0, 0.5]], "relaxed_in": "r²SCAN+rVV10", "starting_structure": "a calculated one from the Alexandria database"}, "ground_state": {"method": "r²SCAN+rVV10", "program": "dft", "energy_above_hull_meV_per_atom": 19}, "notes_on_the_results": {"notes": ["By their coarse meshes of k-points, the list's energies can be several meV off.", "The magnetic order is undecided, since no order with opposed spins was tried. The values are for parallel spins. The moment lies between the atoms. DFT often gives a metal weak moments that the real one lacks, so this one's may not be real.", "This is the lowest state found from two collinear starts. The list's distances and energies, per Pd or Ag atom, are from rougher runs with fewer k-points, on the structure relaxed from parallel spins. With the two compared states relaxed and with the full k-points, the best other state lies 13.4 meV per Pd or Ag atom higher. Most of the moment lies outside the spheres of the atoms that count as magnetic, so these energies aren't couplings between those atoms' spins."]}}